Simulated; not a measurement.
{"formula": "Ca2MgSi2O7", "space_group": "P-42_1m", "property": "the elastic constants, and the bulk, shear and Young's moduli", "method": {"name": "small strains, starting from the crystal as relaxed in rVV10", "program": "VASP 6.6.1", "run_in": "rVV10", "as_run": ["VASP strained the relaxed crystal, in rVV10."], "in_general": "The cell is strained slightly along each independent direction, its atoms are relaxed, and the elastic constants are read from the stresses, in the ground state's own method and magnetic order. The moduli are Hill's means for a dense polycrystal at 0 K. They say how a perfect crystal gives at first, and nothing of when it yields or breaks. Our DFT code, VASP or ABINIT gives the forces and stresses, and our own scripts fit the constants to them. Outside our DFT code they also relax the atoms, and they correct VASP's stress for its cutoff."}, "notes": ["VASP strained the relaxed crystal, in rVV10."], "values": {"bulk_modulus_in_GPa": 93, "shear_modulus_in_GPa": 38, "Young's_modulus_in_GPa": 101}, "structure": {"cell": {"a": 7.876, "c": 5.022}, "sites": [["Ca", "4e", 0.1683, 0.6683, 0.4965], ["Mg", "2a", 0, 0, 0], ["Si", "4e", 0.3586, 0.8586, 0.0685], ["O", "2c", 0, 0.5, 0.8119], ["O", "4e", 0.358, 0.858, 0.7463], ["O", "8f", 0.0821, 0.1839, 0.7795]], "relaxed_in": "rVV10", "starting_structure": "a calculated one from the Materials Project"}, "notes_on_the_results": {"notes": ["Elastic constants in GPa (atoms relaxed under strains of about 1%, x along a and y in the plane of a and b): C₁₁ = 151, C₁₂ = 84.1, C₁₃ = 52.4, C₃₃ = 158, C₄₄ = 26.9, C₆₆ = 59.3.", "A polycrystal, by Hill's mean: bulk modulus 92.8 GPa, shear modulus 38.3 GPa, Young's modulus 101 GPa, Poisson's ratio 0.32."]}, "run_times": {"this_calculation": ["The learned potential PET-OMat, finite-difference Hessian to precondition DFT's relaxation, 5 runs (24 atoms): 12 to 19 s each on 4 vCPUs (Intel Xeon), summing to 85 s.", "VASP, rVV10 relaxation in a fixed cell for the elastic constants, 5 runs (24 atoms, 54 k-points): from 70 s (2 steps) to 5.3 min (4 steps) on 32 vCPUs, summing to 18 min.", "Together these used 10 vCPU-hours."]}}